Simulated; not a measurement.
{"formula": "Rb4LiPa3S8", "space_group": "R-3m", "property": "magnetic ground state among collinear orders", "method": {"name": "r²SCAN+rVV10", "program": "dft", "known_error": "On compounds of Ce, Yb and the actinides in our tests, it told rightly whether a magnet has a net moment or is an antiferromagnet in 29 of 41, and gave moments to 30 of 43 that have no magnetic order. Its competing phases and elements may have used any of our builds. Put on one zero, their energies agreed within 0.13 meV per atom in nine of ten, but about one magnetic run in fifty ended in another state."}, "notes": ["The moments are spins alone, and a site's is that within a sphere whose radius is about 0.4 of its atom's shortest bond.", "The values with spin–orbit coupling rest on a further run, with no atom moved and the spins started along c. All the others leave it out.", "The polarisation is averaged over about 0.1 eV.", "Few compounds of Pa have been made, so a missing competing phase is likelier than usual.", "A partly filled 5f shell has several states in r²SCAN, and a calculation can end in one that is up to 0.1 eV per atom above the lowest, with another gap and another ranking of the magnetic orders.", "The moments on protactinium are the spins alone, without the orbital moment, which opposes the spin and is usually as large or larger. The real moments on protactinium, and their order, may be quite different, or they may vanish.", "r²SCAN+rVV10 can give a metal moments that are too large, or that the real one lacks, and can choose the wrong order."], "caution": "Some of these results are doubtful; see the notes after them.", "structure": {"cell": {"a": 8.117, "c": 22.948}, "sites": [["Rb", "3a", 0, 0, 0], ["Rb", "9e", 0.5, 0, 0], ["Li", "3b", 0, 0, 0.5], ["Pa", "9d", 0.5, 0, 0.5], ["S", "6c", 0, 0, 0.2323], ["S", "18h", 0.1624, 0.8376, 0.1017]], "relaxed_in": "r²SCAN+rVV10", "starting_structure": "a calculated one from the Alexandria database"}, "values": {"magnetic_order": "ferromagnetic", "kind_of_order_is_decided_in_this_method": false, "net_moment_μB_per_formula_unit": 4.0, "magnetisation_T": 0.11, "site_moments_μB": {"Pa": 1.01}, "spin_polarisation_at_fermi_level_percent": 100, "whole_band_gap_of_the_insulating_spin_eV": 2.92, "with_spin_orbit": {"sizes_of_spin_moments_μB": {"Pa": 0.93}, "net_spin_moment_μB_per_formula_unit": 3.75}, "without_it_on_the_same_k_points": {"sizes_of_spin_moments_μB": {"Pa": 1.01}, "net_spin_moment_μB_per_formula_unit": 4.0}, "list_of_orders": [{"order": "parallel spins", "energy_meV_per_magnetic_atom": 0}, {"order": "spins opposed in none of the Pa–Pa pairs at 4.06 Å and all at 8.00 Å", "energy_meV_per_magnetic_atom": 1.5}, {"order": "spins opposed in 2/3 of the Pa–Pa pairs at 4.06 Å and 1/3 at 8.00 Å", "energy_meV_per_magnetic_atom": 51}, {"order": "spins opposed in 1/3 of the Pa–Pa pairs at 4.06 Å and 1/6 at 8.00 Å", "energy_meV_per_magnetic_atom": 59}]}, "ground_state": {"method": "r²SCAN+rVV10", "program": "dft", "energy_above_hull_meV_per_atom": 46}, "notes_on_the_results": {"notes": ["By their coarse meshes of k-points, the list's energies can be several meV off.", "The magnetic order is undecided, since the lowest states are too close to rank with confidence. One of them has opposed spins and no net moment, and the values are for another.", "This is the lowest state found from seven collinear starts. The list's distances and energies, per Pa, are from rougher runs with fewer k-points, on the structure relaxed from parallel spins. With the two compared states relaxed and with the full k-points, the best other state lies 2.3 meV per Pa higher. The list leaves out further states, from +59 up.", "It is a half-metal, with its gap in the minority spin. r²SCAN puts the filled 5f levels of protactinium too high and the empty ones too low, which can close a gap, and then makes its magnetic order and spin polarisation unreliable.", "Spin–orbit coupling takes the ground state's density of states at the Fermi level from 0.39 to 0.69 per eV per atom. So large a change may come from a sharp peak, and is then unreliable."]}}